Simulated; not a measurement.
{"material": "ZnO with Cd on 8.33% of the cation sites, as a (0001) film at +1% biaxial strain", "wanted": "its permittivity, stiffness and piezoelectric constants", "series": ["ZnO with 4 X on cation sites, in a cell of 48 formula units, as a film at +1% strain: the element X changes", "ZnO with 4 Cd on cation sites, in a cell of 48 formula units, as a film: the strain changes", "ZnO with n Cd on cation sites, in a cell of 48 formula units, as a film at +1% strain: the number n changes"], "method": "Plane-wave PAW DFT in our DFT code, at 0 K, in a neutral periodic cell of 48 formula units, Zn44Cd4O48, with a smooth cutoff centred at 570 eV (510 in HSE06). Structures were searched with the learned potential PET-MAD, and relaxed on the forces of r²SCAN+rVV10. The cations are in one fixed quasi-random arrangement. The film is a bulk cell with no surfaces, whose plane is held at this strain from the same composition's stress-free wurtzite phase (positive is tensile). Its height is free. Values in r²SCAN, PBEsol and LDA are each relaxed again in that functional, on its own lattice. Gaps are between the last filled and the first empty level on four k-points that include Γ, after a search for lower electronic states, and HSE06's are on the r²SCAN+rVV10 structures. Optical permittivities and Born charges are by perturbation theory, on k-points that our DFT code refines. The ions' harmonic response, the stiffness and the Berry phases are by finite differences on a shifted 2×2×2 k-mesh.", "definitions": "Permittivities are relative and at fixed strain, stiffnesses are at fixed field, and piezoelectric constants are the proper ones. All are those of one domain, with no part from moving walls, hopping defects or a change of phase. Axis 3 is c, from a cation to the anion that it bonds along c, and the tensors are averaged about it. d33f = e33/C33 and e31f = e31 − e33·C13/C33 are a clamped film's, kt² = e33²/(e33² + ε₀·ε33·C33), and the sound speed is the longitudinal one at open circuit. Stiffnesses are the slopes of the stress in the strained state, and C13 is that of σ3. The effective polar frequency is that at which one vibration with all the Born charges' strength would give the ions' part of the permittivity. The shifts are means along axis 3, for a field or a strain along it, and linearity is tested only there. Coordinations are Hoppe's effective ones.", "known_errors": ["Mean errors of r²SCAN+rVV10 against measurements at room temperature, with marks that were set beforehand: undoped wurtzites' stiffness, 5% on 15 values (mark 10%); undoped wurtzites' piezoelectric constants, 17% on 6 values (mark 20%); undoped wurtzites' static permittivity, 8% on 5 values (mark 15%); d33 in wurtzite alloys other than AlScN, 57% on 4 values (mark 30%), which misses; their gain in d33, 37% on 6 changes with doping (mark 50%); wurtzites' optical permittivity, 12% on 11 values (mark 10%) and 37% on 5 changes with doping (mark 50%), which misses.", "For ZnO and its alloys alone, the sizes were off by these amounts: static permittivity +12 to +18% (2 values); constants e +9 to +43% (3 values); constants d +71 to +122% (2 values); stiffness −19 to +14% (5 values); optical permittivity +13 to +20% (7 values).", "Most alloys' measured values are films' or resonators', and laboratories differ by up to about half, so that error may not all be the method's. Strained films, GaN's piezoelectric constants and hosts other than AlN, GaN and ZnO weren't checked against measurements.", "Against denser k-meshes, in three alloys, the semilocal permittivities, stiffnesses and e33 moved by 0.2% at most, and the shears' e by under 2%.", "In 8 polar cells VASP, along our DFT code's patterns of shifts, differed on average by 12.6% in the ions' part of ε33, 1.2% in e33 and 0.3% in C33.", "In 12 nitride alloys, the standard deviation between two or three quasi-random arrangements was 0 to 8% in e33, 1 to 12% in d33f and 0 to 5% in ε33."], "doubts": ["Some of these results are doubtful; see the notes after them."], "phases": {"wurtzite": {"static_permittivity_33": {"r²SCAN+rVV10": 10.13, "r²SCAN": 10.24, "PBEsol": 11.63, "LDA": 10.84}, "static_permittivity_11": {"r²SCAN+rVV10": 9.2, "r²SCAN": 9.3, "PBEsol": 10.77, "LDA": 10.07}, "optical_permittivity_33": {"r²SCAN+rVV10": 4.6, "r²SCAN": 4.55, "PBEsol": 5.63, "LDA": 5.4}, "optical_permittivity_11": {"r²SCAN+rVV10": 4.61, "r²SCAN": 4.54, "PBEsol": 5.69, "LDA": 5.45}, "e33_C_per_m2": {"r²SCAN+rVV10": 1.52, "r²SCAN": 1.45, "PBEsol": 1.42, "LDA": 1.49}, "e31_C_per_m2": {"r²SCAN+rVV10": -0.6, "r²SCAN": -0.56, "PBEsol": -0.56, "LDA": -0.61}, "e15_C_per_m2": {"r²SCAN+rVV10": -0.49, "r²SCAN": -0.46, "PBEsol": -0.46, "LDA": -0.5}, "d33f_pm_per_V": {"r²SCAN+rVV10": 8.04, "r²SCAN": 7.71, "PBEsol": 7.62, "LDA": 7.3}, "e31f_C_per_m2": {"r²SCAN+rVV10": -1.51, "r²SCAN": -1.39, "PBEsol": -1.35, "LDA": -1.46}, "thickness_coupling_kt2_percent": {"r²SCAN+rVV10": 12.0, "r²SCAN": 11.0, "PBEsol": 9.5, "LDA": 10.2}, "C33_GPa": {"r²SCAN+rVV10": 189, "r²SCAN": 188, "PBEsol": 186, "LDA": 204}, "C11_GPa": {"r²SCAN+rVV10": 201, "r²SCAN": 199, "PBEsol": 192, "LDA": 210}, "C12_GPa": {"r²SCAN+rVV10": 127, "r²SCAN": 121, "PBEsol": 117, "LDA": 131}, "C13_GPa": {"r²SCAN+rVV10": 113, "r²SCAN": 107, "PBEsol": 104, "LDA": 117}, "C44_GPa": {"r²SCAN+rVV10": 36, "r²SCAN": 38, "PBEsol": 36, "LDA": 37}, "sound_speed_along_c_km_per_s": {"r²SCAN+rVV10": 6.06, "r²SCAN": 6.04, "PBEsol": 5.94, "LDA": 6.14}, "gap_eV": {"r²SCAN+rVV10": 1.05, "r²SCAN": 1.1, "PBEsol": 0.58, "LDA": 0.65, "HSE06": 2.36}, "lattice_constants_A": {"r²SCAN+rVV10": [3.289, 5.173], "r²SCAN": [3.3, 5.191], "PBEsol": [3.292, 5.196], "LDA": [3.25, 5.133]}, "what_explains_them_in_r²SCAN+rVV10": {"c_over_a": 1.573, "mean_u": 0.3863, "least_and_most_buckling_of_a_column_A": [0.48, 0.62], "volume_per_cation_site_A3": 24.24, "density_g_per_cm3": 5.844, "by_element": {"Zn": {"coordination": 4.0, "bond_A": 1.976, "bader_charge_e": 1.29, "born_charge_11_33_e": [2.12, 2.14], "shift_against_O_pm_per_MV_per_cm": 0.33, "shift_against_O_pm_per_percent_of_strain": 1.42}, "Cd": {"coordination": 4.0, "bond_A": 2.173, "bader_charge_e": 1.21, "born_charge_11_33_e": [2.21, 2.24], "shift_against_O_pm_per_MV_per_cm": 0.45, "shift_against_O_pm_per_percent_of_strain": 2.63}, "O": {"coordination": 3.9, "bond_A": 1.985, "bader_charge_e": -1.28, "born_charge_11_33_e": [-2.13, -2.15]}}, "mean_stress_in_the_plane_GPa": 2.0, "effective_polar_frequency_11_33_per_cm": [393, 362], "ions'_part_of_the_permittivity_33": {"linear": 5.52, "between fields of ±1 MV/cm": 5.52}, "with_the_ions_clamped": {"e33_C_per_m2": -0.65, "C33_GPa": 286}, "ions'_part_of_e33_C_per_m2": {"linear": 2.16, "between strains of ±0.5%": 2.17}}}}, "changes": {"from": "ZnO with Cd on 8.33% of the cation sites, as a (0001) film at 0% biaxial strain", "the wurtzite phase's static permittivity along c": {"r²SCAN+rVV10": 0.26, "r²SCAN": 0.25, "PBEsol": 0.23, "LDA": 0.22, "methods_agree_on_the_sign": "yes"}, "the wurtzite phase's e33, in C/m²": {"r²SCAN+rVV10": 0.15, "r²SCAN": 0.15, "PBEsol": 0.14, "LDA": 0.14, "methods_agree_on_the_sign": "yes"}, "the wurtzite phase's d33 with its plane clamped, in pm/V": {"r²SCAN+rVV10": 1.49, "r²SCAN": 1.43, "PBEsol": 1.35, "LDA": 1.28, "methods_agree_on_the_sign": "yes"}, "the wurtzite phase's thickness coupling kt², in %": {"r²SCAN+rVV10": 2.7, "r²SCAN": 2.5, "PBEsol": 2.1, "LDA": 2.2, "methods_agree_on_the_sign": "yes"}, "the wurtzite phase's C33, in GPa": {"r²SCAN+rVV10": -20, "r²SCAN": -20, "PBEsol": -18, "LDA": -21, "methods_agree_on_the_sign": "yes"}}, "r²SCAN+rVV10_structure_of_the_wurtzite_phase": {"cell_A": [[9.868, 0.0, 0.0], [0.0, 11.394, 0.0], [0.0, 0.0, 10.347]], "fractional_positions": {"Zn": "0.9991 0.0020 0.9999; 0.1654 0.2498 0.9987; 0.0017 0.1671 0.2516; 0.1621 0.4158 0.2455; 0.9954 0.0003 0.5009; 0.1618 0.2509 0.5022; 0.9998 0.1671 0.7496; 0.1618 0.4164 0.7555; 0.9982 0.5009 0.0000; 0.1645 0.7495 0.9996; 0.0021 0.6663 0.2512; 0.1627 0.9156 0.2447; 0.9948 0.4996 0.5016; 0.1608 0.7511 0.5008; 0.0006 0.6652 0.7491; 0.1623 0.9163 0.7551; 0.3325 0.9998 0.0015; 0.5008 0.2467 0.0032; 0.3301 0.1694 0.2465; 0.5022 0.4111 0.2468; 0.5053 0.2456 0.4959; 0.3305 0.1640 0.7538; 0.3310 0.5017 0.0069; 0.4985 0.7512 0.9942; 0.3302 0.6718 0.2476; 0.5007 0.9203 0.2456; 0.5030 0.7524 0.5064; 0.3292 0.6722 0.7533; 0.5018 0.9177 0.7538; 0.6683 0.0005 0.9998; 0.8337 0.2492 0.0004; 0.6693 0.1651 0.2496; 0.8370 0.4118 0.2502; 0.6724 0.9987 0.5006; 0.8336 0.2488 0.5001; 0.6694 0.1619 0.7502; 0.8376 0.4142 0.7514; 0.6693 0.4988 0.9993; 0.8367 0.7522 0.9962; 0.8368 0.9205 0.2499; 0.6749 0.4989 0.5019; 0.8360 0.7512 0.5040; 0.6700 0.6700 0.7513; 0.8356 0.9176 0.7506", "Cd": "0.3323 0.9997 0.4960; 0.4997 0.4135 0.7498; 0.3319 0.5014 0.4891; 0.6669 0.6684 0.2481", "O": "0.0005 0.0039 0.1904; 0.1645 0.2507 0.1896; 0.9989 0.1650 0.4437; 0.1482 0.4105 0.4353; 0.0003 0.0016 0.6929; 0.1669 0.2507 0.6949; 0.9997 0.1673 0.9409; 0.1661 0.4173 0.9475; 0.9976 0.5014 0.1911; 0.1641 0.7499 0.1900; 0.9978 0.6643 0.4433; 0.1491 0.9115 0.4349; 0.9997 0.4997 0.6930; 0.1635 0.7527 0.6927; 0.0004 0.6656 0.9404; 0.1652 0.9167 0.9467; 0.3306 0.0018 0.1954; 0.5012 0.2447 0.1941; 0.3310 0.1830 0.4368; 0.5179 0.4101 0.4399; 0.3312 0.9967 0.7079; 0.4998 0.2316 0.6867; 0.3329 0.1669 0.9456; 0.4979 0.4159 0.9614; 0.3335 0.5008 0.2022; 0.4864 0.7586 0.1834; 0.3336 0.6866 0.4383; 0.5166 0.9116 0.4360; 0.3175 0.5084 0.7002; 0.4997 0.7506 0.6988; 0.3314 0.6664 0.9449; 0.5007 0.9192 0.9450; 0.6692 0.0000 0.1908; 0.8353 0.2468 0.1918; 0.6711 0.1629 0.4413; 0.8347 0.4130 0.4414; 0.6683 0.9966 0.6925; 0.8328 0.2488 0.6925; 0.6673 0.1669 0.9420; 0.8346 0.4149 0.9424; 0.6701 0.4859 0.1890; 0.8491 0.7588 0.1862; 0.6685 0.6664 0.4595; 0.8344 0.9143 0.4415; 0.6818 0.5064 0.6928; 0.8365 0.7523 0.6958; 0.6679 0.6668 0.9456; 0.8340 0.9186 0.9415"}}, "notes_on_the_results": {"doubts": ["In PBEsol the wurtzite phase's gap is under 0.6 eV, where a functional's error in the gap can weigh heavily on the responses."]}, "run_times": ["one phase's search with PET-MAD, and its r²SCAN+rVV10 relaxations in our DFT code, 2 runs (96 atoms): 58 to 135 s each on 8 vCPUs (AMD EPYC).", "one phase's r²SCAN+rVV10 relaxations in our DFT code as a clamped film, with starts and steps from PET-MAD (96 atoms): 91 s on 8 vCPUs (AMD EPYC).", "r²SCAN+rVV10 relaxations and responses to fields and strains, for 1 phase, in our DFT code (96 atoms): 3,234 s on 16 vCPUs (AMD EPYC).", "the phases relaxed again in r²SCAN, in our DFT code, with steps from PET-MAD (96 atoms): 114 s on 8 vCPUs (Intel Xeon).", "r²SCAN relaxations and responses to fields and strains, for 1 phase, in our DFT code (96 atoms): 2,754 s on 16 vCPUs (AMD EPYC).", "the phases relaxed again in PBEsol, in our DFT code, with steps from PET-MAD (96 atoms): 90 s on 8 vCPUs (Intel Xeon).", "PBEsol relaxations and responses to fields and strains, for 1 phase, in our DFT code (96 atoms): 68 s on one H100.", "the phases relaxed again in LDA, in our DFT code, with steps from PET-MAD (96 atoms): 283 s on 8 vCPUs (Intel Xeon).", "LDA relaxations and responses to fields and strains, for 1 phase, in our DFT code (96 atoms): 61 s on one H100.", "HSE06 single points in our DFT code, with a search for lower electronic states (96 atoms): 13 s on one H100."]}